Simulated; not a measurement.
{"series": "Loss of Me from BMeₙ(OMe)₃₋ₙ as a radical, in the gas", "what_changes": "the number of Me ligands, n", "about": "These values are gathered from the members' own records, and the series may have further members that aren't given here. A pair of members is compared in the methods that have both. The methods disagree on it if two put it in opposite orders, each by more than any stated margin, and it's otherwise too close to tell if one is within that margin. Signs are counted likewise. A percentage is null where the mean size is within the margin. Agreement between methods doesn't show that they're right.", "quantities": [{"quantity": "the reaction's enthalpy at 298 K, in kJ/mol", "methods_and_checks": ["Single points, in Gaussian bases, on PBE0-D3(BJ) structures, with shared vibrational and spin–orbit terms. CCSD(T) is in a triple-zeta basis, with MP2's correction to quadruple zeta. A member may never have been made. The check that follows covers only the members that are marked as within it. On 36 measured main-group bond enthalpies (nearly all to H, halogens or alkyls, and none of them to Ga or In), ωB97M-V is off by a mean of 10 kJ/mol (3.1%), and passes the marks that were set beforehand."], "members": [{"member": "BMe(OMe)2", "ωB97M-V": 452.7, "PBE0-D3(BJ)": 430.7, "r²SCAN-D4": 411.7, "ωB97M(2)": 448.4, "CCSD(T)": 440.8}, {"member": "BMe2(OMe)", "ωB97M-V": 437.0, "PBE0-D3(BJ)": 417.2, "r²SCAN-D4": 397.4, "ωB97M(2)": 433.6, "CCSD(T)": 425.3}, {"member": "BMe3", "ωB97M-V": 439.2, "PBE0-D3(BJ)": 420.7, "r²SCAN-D4": 399.6, "ωB97M(2)": 437.4, "CCSD(T)": 428.7}], "agreement": {"margin": 4.0, "all methods": {"on_each_member's_sign": {"agree": 3, "disagree": 0}, "on_each_pair's_order": {"agree": 2, "disagree": 0, "too_close_to_tell": 1}}, "PBE0-D3(BJ) against ωB97M-V": {"on_each_member's_sign": {"agree": 3, "disagree": 0}, "on_each_pair's_order": {"agree": 2, "disagree": 0, "too_close_to_tell": 1}, "mean_difference": -20.1, "mean_absolute_difference_as_percent_of_the_mean_size": 4.5, "mean_absolute_difference_in_changes_between_members_as_percent_of_their_mean_size": 22.3}, "r²SCAN-D4 against ωB97M-V": {"on_each_member's_sign": {"agree": 3, "disagree": 0}, "on_each_pair's_order": {"agree": 2, "disagree": 0, "too_close_to_tell": 1}, "mean_difference": -40.1, "mean_absolute_difference_as_percent_of_the_mean_size": 9.0, "mean_absolute_difference_in_changes_between_members_as_percent_of_their_mean_size": 8.9}, "ωB97M(2) against ωB97M-V": {"on_each_member's_sign": {"agree": 3, "disagree": 0}, "on_each_pair's_order": {"agree": 2, "disagree": 0, "too_close_to_tell": 1}, "mean_difference": -3.17, "mean_absolute_difference_as_percent_of_the_mean_size": 0.7, "mean_absolute_difference_in_changes_between_members_as_percent_of_their_mean_size": 15.9}, "CCSD(T) against ωB97M-V": {"on_each_member's_sign": {"agree": 3, "disagree": 0}, "on_each_pair's_order": {"agree": 2, "disagree": 0, "too_close_to_tell": 1}, "mean_difference": -11.4, "mean_absolute_difference_as_percent_of_the_mean_size": 2.6, "mean_absolute_difference_in_changes_between_members_as_percent_of_their_mean_size": 8.9}}}, {"quantity": "the length of the bond that breaks, in Å", "methods_and_checks": ["Relaxed in PBE0-D3(BJ), in the DFT code. On 33 measured gas-phase bond lengths, PBE0-D3(BJ) is off by a mean of 0.009 Å (0.5%), and passes the marks that were set beforehand."], "members": [{"member": "BMe(OMe)2", "PBE0-D3(BJ)": 1.57}, {"member": "BMe2(OMe)", "PBE0-D3(BJ)": 1.576}, {"member": "BMe3", "PBE0-D3(BJ)": 1.568}]}]}